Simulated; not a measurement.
{"formula": "Cd2ZnSe3", "space_group": "Imm2", "property": "electronic permittivity and Born charges", "method": {"name": "HSE06 perturbation theory, with the ions held, on the structure from r²SCAN+rVV10", "program": "dft", "known_error": "In our tests of HSE06 on 19 crystals without moments, the electronic permittivity was typically 2% from the measured one, and at worst 35% too low."}, "notes": ["The structure's stability wasn't tested in HSE06.", "The remaining notes are on the crystal's structure and ground state.", "The gap in r²SCAN+rVV10 is typically 20 to 30% too narrow, by our tests."], "caution": "Some of these results are doubtful; see the notes after them.", "values": {"electronic_permittivity": null, "refractive_index": null, "principal_refractive_indices": null, "birefringence": null, "reflectance_below_the_gap": null, "electronic_polarisability_Å3_per_formula_unit": null, "electronic_permittivity_tensor": null, "born_charges_e": null}, "structure": {"cell": {"a": 4.181, "b": 12.612, "c": 5.973}, "sites": [["Cd", "4d", 0, 0.3367, 0], ["Zn", "2a", 0, 0, 0.0014], ["Se", "2b", 0, 0.5, 0.7235], ["Se", "4d", 0, 0.1586, 0.7676]], "relaxed_in": "r²SCAN+rVV10", "starting_structure": "a calculated one from the Alexandria database"}, "ground_state": {"method": "r²SCAN+rVV10", "program": "dft", "energy_above_hull_meV_per_atom": 8, "magnetic_order": "none"}, "notes_on_the_results": {"notes": ["The numbers that follow are only as calculated, and are too unsure to count as results. The response to a field didn't converge with the k-points of our usual mesh, and no finer one was run.", "Electronic permittivity ε∞, with the ions held: 5.88 along a, 5.94 along b and 5.92 along c, with a mean of 5.91. Well below the gap and above the vibrations, the mean gives a refractive index of 2.431, and the birefringence is 0.012.", "Born charges in e, as means over directions: Cd +2.21, Zn +2.11, Se1 −2.17, Se2 −2.18.", "Where the gap without exact exchange is narrow or closed, as it is here, HSE06's electronic permittivity can be far off."]}, "run_times": {"this_property": ["HSE06 single point (6 atoms, 48 k-points): 26 s on 16 vCPUs (AMD EPYC).", "HSE06 DFPT permittivity and Born charges with their ground state (6 atoms, 48 k-points): 11 min on 16 vCPUs (Intel Xeon).", "Together these used 3.0 vCPU-hours."]}}